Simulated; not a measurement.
{"formula": "Ti3V3Pt2", "space_group": "Pmm2", "property": "orbital make-up of the electronic states", "method": {"name": "r²SCAN, with Löwdin's projections of the states", "program": "our DFT code", "known_error": "In our tests on 61 crystals, our DFT code and VASP agreed within 0.05 eV on a centre and 1 point on a share nine times in ten, but another choice of orbitals often changes a share by 10 to 60% of itself, and typically moves a centre by 0.1 eV, or by 0.3 for an early metal's d and 0.7 for a metal's p."}, "notes": ["Our DFT code projects the states on free atoms' orbitals, made orthogonal by Löwdin's method, and our own script averages over energy, so counts and shares are approximate.", "A shell's centre is the mean energy of the middle 80% of its filled states, over all its element's atoms, and its marks are the means around their 10% and 90% points. Its count includes its share of the bonds, so a formally empty shell has one too.", "Energies are from the Fermi level, and states are counted down to −12 eV, or −17 for Ti 3d and V 3d. A shell may have gaps between its marks, so its centre is a mean and needn't be a level. Weight in a distant band can pull a mark far out, and the centre too.", "Densities of states are of both spins, and are converged to about 5%, except beside narrow peaks and in dips. Those at the Fermi level are averaged over about 0.1 eV, so beside a steep edge they take in its tail.", "The rest of the states lies in shells that aren't named, such as most elements' outer s, or in no orbital, as between the atoms. Most metals' empty p shells aren't projected on, so their neighbours' counts and shares take in part of that weight.", "These states are calculated without spin–orbit coupling, which would split Pt 5d."], "caution": "The crystal's structure or ground state is in some doubt; see the notes after the results.", "structure": {"cell": {"a": 4.878, "b": 4.916, "c": 4.916}, "sites": [["Ti", "1a", 0, 0, 0], ["Ti", "2h", 0.5, 0.2521, 0.257], ["V", "1a", 0, 0, 0.5071], ["V", "2f", 0.2494, 0.5, 0.7526], ["Pt", "1b", 0, 0.5, 0.2538], ["Pt", "1c", 0.5, 0, 0.756]], "relaxed_in": "r²SCAN", "starting_structure": "a calculated one from the Open Quantum Materials Database"}, "values": {"filled_shells": {"Ti 3d": {"electrons_per_atom": 3.0, "centre_eV": -1.66, "lower_mark_eV": -4.8, "upper_mark_eV": -0.3}, "V 3d": {"electrons_per_atom": 3.9, "centre_eV": -1.54, "lower_mark_eV": -4.5, "upper_mark_eV": -0.4}, "Pt 5d": {"electrons_per_atom": 8.8, "centre_eV": -4.48, "lower_mark_eV": -5.1, "upper_mark_eV": -3.0}}, "states_at_the_fermi_level_per_eV_per_atom": 0.54, "mean_states_per_eV_per_atom_in_ranges_from_the_fermi_level": {"−1.5 to 0 eV": 1.37, "−0.3 to 0 eV": 0.79, "0 to 0.3 eV": 0.6, "0 to 1.5 eV": 1.05}, "shares_at_the_fermi_level_percent": {"V 3d": 42, "Ti 3d": 39, "Pt 5d": 7, "the rest": 12}, "states_at_the_fermi_level_per_eV_per_atom_of_its_element": {"Ti 3d": 0.57, "V 3d": 0.61, "Pt 5d": 0.15}}, "ground_state": {"method": "r²SCAN", "program": "our DFT code", "energy_above_hull_meV_per_atom": 6, "magnetic_order": "antiferromagnetic"}, "notes_on_the_results": {"notes": ["Within 1.5 eV of the Fermi level the density of states, per eV and atom and averaged over about 0.1 eV, is highest (1.98) at −1.35 eV. It stays above half of that from −1.63 to −0.28 eV, which reaches beyond those 1.5 eV. Within 1.5 eV of the Fermi level it is lowest (0.51) at +0.05 eV.", "The remaining notes are on the crystal's structure and ground state.", "The crystal lies 6 meV per atom above another structure of this formula, one from OQMD in space group R32.", "Only some starts reach its moments, and DFT often gives such a metal moments that the real one lacks, so this one's may not be real."]}, "run_times": {"this_property": ["Our DFT code, r²SCAN single point with density of states (16 atoms, 175 k-points, 1,400-point k-mesh for the density of states, spin-polarised): 2.1 min on 16 vCPUs (AMD EPYC)."]}}